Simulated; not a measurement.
{"formula": "Ru2CrSi", "space_group": "Fm-3m", "property": "relaxed structure and formation energy", "method": {"name": "r²SCAN", "program": "dft", "known_error": "On alloys and other crystals with few anions or none in our tests, it missed measured formation enthalpies by 0.05 eV per atom and volumes by 1.5% on average. Its competing phases and elements may have used one too. Put on one zero, their energies agreed within 0.13 meV per atom in nine of ten, but about one magnetic run in fifty ended in another state."}, "notes": ["A learned potential took the relaxation's first steps, and DFT finished it. No distortion of lower symmetry was looked for, except any that an order of spins or orbitals brings, so the crystal may be unstable against one.", "The hull is built from a list of measured and predicted phases of these elements, in the same method. Most of those were relaxed by a learned potential and then loosely by DFT, which in a few left the potential's cell as it was.", "In our tests the cohesive energies of 22 transition metals missed by 0.4 eV per atom on average, and a compound carries its elements' errors in proportion.", "The formation energy is relative to hcp Ru, antiferromagnetic bcc Cr and diamond Si.", "Our list of phases has no other structure of this formula, so none was compared.", "The relaxed crystal is itself among the listed phases, one from the Materials Project.", "r²SCAN puts the magnetic metals Cr, Fe and Co too low in energy beside many of their compounds, so one that has been made can seem unstable, most of all where that element is among its competing phases. In our tests, the formation energies of CoSb, Co₂P, Zr₂Co, HfCo₂, FeGe, FeSi and Cr₃Si lay about 0.1 to 0.2 eV per atom above measured ones, but those of Pt's alloys with Cr or Fe (CrPt₃, FePt, FePt₃ and Fe₃Pt) lay about as far below.", "Its gap is called direct or indirect in the zone of the magnetic cell, which is 4 times as large as the crystal's primitive cell and folds its bands.", "In an intermetallic compound, boride, carbide or silicide of a transition metal, the gap in r²SCAN can be too wide as well as too narrow.", "r²SCAN can choose the wrong magnetic order, or give one to a crystal that really has none."], "values": {"formation_energy_eV_per_atom": -0.519, "energy_above_hull_meV_per_atom": 0, "cohesive_energy_eV_per_atom": 5.71, "band_gap_eV": 0.32, "gap_is_direct": true, "least_direct_gap_eV": 0.32, "density_g_per_cm3": 9.23, "volume_Å3_per_atom": 12.7, "magnetic_order": "antiferromagnetic", "kind_of_order_is_decided_in_this_method": true, "net_moment_μB_per_formula_unit": 0.0, "dimensions_of_bonding": 3, "is_polar": false, "nearest_neighbours_Å": {"Ru–Cr": 2.55, "Ru–Si": 2.55}, "neighbours": {"Ru": "4 Cr at 2.55 Å, 4 Si at 2.55 Å and 6 Ru at 2.94 Å", "Cr": "8 Ru at 2.55 Å and 6 Si at 2.94 Å", "Si": "8 Ru at 2.55 Å and 6 Cr at 2.94 Å"}, "lowest_mixture_of_other_formulas": [{"formula": "RuSi", "space_group": "P2_13", "share_of_atoms": 0.5, "formation_energy_eV_per_atom": -0.66, "structure_is_from": "the Materials Project"}, {"formula": "Cr", "share_of_atoms": 0.25}, {"formula": "Ru", "share_of_atoms": 0.25}], "energy_above_that_mixture_meV_per_atom": -189}, "structure": {"cell": {"a": 5.879}, "sites": [["Ru", "8c", 0.25, 0.25, 0.25], ["Cr", "4a", 0, 0, 0], ["Si", "4b", 0.5, 0.5, 0.5]], "relaxed_in": "r²SCAN", "before_relaxation": {"source": "a calculated one from the Materials Project", "space_group": "Fm-3m", "cell": {"a": 5.887}, "sites": [["Ru", "8c", 0.25, 0.25, 0.25], ["Cr", "4a", 0, 0, 0], ["Si", "4b", 0.5, 0.5, 0.5]]}}, "run_times": {"relaxation_and_ground_state": ["The learned potential PET-OMat, first guess at the structure, which DFT may not use (4 atoms): 19 s on 4 vCPUs (AMD EPYC).", "r²SCAN single point, 7 runs: from 4 s (4 atoms, 6×6×6 k-mesh, spin-polarised) to 11 s (8 atoms, 512 k-points, spin-polarised) on 4 vCPUs (AMD EPYC), summing to 58 s.", "r²SCAN single point, 2 runs (16 atoms, 256 k-points, spin-polarised): 6 s (light settings) and 15 s on 16 vCPUs (AMD EPYC).", "r²SCAN relaxation (4 atoms, 9×9×9 k-mesh, spin-polarised, 4 steps): 10 s on 4 vCPUs (AMD EPYC).", "r²SCAN relaxation, 3 runs (spin-polarised, 4 steps): from 12 s (8 atoms, 512 k-points) to 14 s (16 atoms, 256 k-points) on 16 vCPUs (AMD EPYC), summing to 39 s.", "r²SCAN single point with band energies, 2 runs (16 atoms, 256 k-points, spin-polarised): 15 s (bands at 3 k-points) and 18 s (bands at 70 k-points) on 16 vCPUs (AMD EPYC).", "Together these used 31 vCPU-minutes."]}}